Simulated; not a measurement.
{"formula": "VSe4", "space_group": "C2/c", "property": "surface energy and band edges", "of": {"face": "(0 1 0)", "termination": "Se, with 2 Se at 0.87 Å beneath it as cut"}, "method": {"name": "r²SCAN+rVV10 on a slab", "program": "dft", "known_error": "Magnets with a gap are untested, and on ten faces of other crystals ionisation energies were on average 0.8 eV too low in r²SCAN and 0.4 eV off in HSE06, and up to 1.7 and 1.1 too low."}, "notes": ["The slab was started in the crystal's magnetic order, and no other was tried at the face.", "Layers, chains or molecules can stay where the learned potential left them, with forces under the limit, so the outer atoms' moves are unsure.", "The moments are sizes, for each element's outermost atoms, however deep those lie. Each is within a sphere whose radius is about 0.4 of its atom's shortest bond, so a change in that bond at the face changes the value by that alone.", "The cut breaks no bond between nearest neighbours.", "The slab's atoms weren't shaken in DFT, so any distortion that orders the orbitals at the face may have been missed. In our tests with a U on six faces whose ions have a choice of orbitals, shaking lowered two surface energies, by 12 and 23%.", "The slab is bare and stoichiometric. A learned potential (PET-OMat) chose its cut and starting positions, from which r²SCAN+rVV10 relaxed it, with its middle held. A reconstruction may have been missed.", "The remaining notes are on the crystal's structure and ground state.", "Without a U, the gap in r²SCAN+rVV10 of a compound with moments on an open d shell can be several times too narrow.", "r²SCAN+rVV10 can choose the wrong magnetic order, or give one to a crystal that really has none."], "values": {"surface_energy_J_per_m2": 0.18, "ionisation_energy_eV": 4.83, "electron_affinity_eV": 4.07, "gap_at_face_eV": 0.76, "tensile_surface_stress_averaged_over_directions_N_per_m": 0.0, "outer_atoms_move_out_from_slab_middle_A": {"Se": 0.01}, "moment_within_spheres_of_topmost_atoms_μB": {"V": 1.17}, "their_moment_within_spheres_in_the_crystal_μB": {"V": 1.18}}, "structure": {"cell": {"a": 13.448, "b": 10.898, "c": 7.103, "beta": 109.99}, "sites": [["V", "8f", 0.1254, 0.2486, 0.3754], ["Se", "8f", 0.0182, 0.3542, 0.0296], ["Se", "8f", 0.0331, 0.1429, 0.0436], ["Se", "8f", 0.2202, 0.2096, 0.7511], ["Se", "8f", 0.2477, 0.0648, 0.5379]], "relaxed_in": "r²SCAN+rVV10", "starting_structure": "a guess, made by putting other elements into another crystal's structure, and relaxing or resizing it with learned potentials", "slab": {"atoms": 120, "thickness_A": 32.7, "surface_cell": {"a": 7.1, "b": 12.88, "gamma": 101.2}}}, "ground_state": {"method": "r²SCAN+rVV10", "program": "dft", "energy_above_hull_meV_per_atom": 5, "magnetic_order": "antiferromagnetic"}, "notes_on_the_results": {"notes": ["HSE06 wasn't run on this slab, and so gives no band edges, but it gives the crystal a gap of 1.49 eV."]}, "run_times": {"this_property": ["The learned potential PET-OMat, first guess at the structure, which DFT may not use (40 atoms): 13 s on 4 vCPUs (AMD EPYC).", "The learned potential PET-OMat, screening and relaxations of candidate slabs, 4 runs: from 2.3 min (at most 96 atoms, 1 face) to 8.8 min (at most 129 atoms, 5 faces) on 16 vCPUs (AMD EPYC), summing to 21 min.", "r²SCAN+rVV10 relaxation in a fixed cell, 6 runs (spin-polarised, cell with vacuum): from 81 s (80 atoms, 4 k-points, 4 steps) to 7.3 min (120 atoms, 6 k-points, 5 steps) on 16 vCPUs (AMD EPYC), summing to 25 min.", "r²SCAN+rVV10 single point, 9 runs (spin-polarised): from 32 s (40 atoms, 45 k-points) to 4.1 min (120 atoms, 9 k-points, cell with vacuum) on 16 vCPUs (AMD EPYC), summing to 20 min.", "r²SCAN+rVV10 single point with band energies, 5 runs (spin-polarised): from 20 s (40 atoms, 12 k-points, bands at 1 k-point) to 10 min (120 atoms, 12 k-points, bands at 17 k-points, cell with vacuum) on 16 vCPUs (AMD EPYC), summing to 30 min.", "HSE06 single point with band energies (40 atoms, 4 k-points, bands at 2 k-points, spin-polarised): 79 s on 32 vCPUs (AMD EPYC).", "Together these used 26 vCPU-hours.", "These runs were for 3 cuts of its faces together."]}}